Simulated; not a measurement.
{"formula": "Li2FeW2O8", "space_group": "P-1", "property": "orbital make-up of the electronic states", "method": {"name": "r²SCAN+U (U = 2.5 eV on Fe and 3 eV on W), with Löwdin's projections of the states", "program": "our DFT code", "known_error": "In our tests on eleven compounds of Cr to Ni, VASP's U, which acts on other orbitals than our DFT code's, gave the d states 1 to 9 points more of the valence edge, in one made the lowest empty state another band's, and moved the d states' centre up by up to 0.4 eV and the anion's p down by up to 0.6 in the five where those were compared, while another choice of orbitals often changes a share by 10 to 60% of itself."}, "notes": ["Our DFT code projects the states on free atoms' orbitals, made orthogonal by Löwdin's method, and our own script averages over energy, so counts and shares are approximate.", "A shell's centre is the mean energy of the middle 80% of its filled states, over all its element's atoms, and its marks are the means around their 10% and 90% points. Its count includes its share of the bonds, so a formally empty shell has one too.", "What a shell has below the lowest energy that is counted, as in the 2s bands of N, O and F, is left out, so its count can be short.", "Energies are from the valence-band top, and states are counted down to −12 eV. A shell may have gaps between its marks, so its centre is a mean and needn't be a level. Weight in a distant band can pull a mark far out, and the centre too.", "The U lowers the filled states of the shell that it acts on and raises the empty ones, so these figures depend on its size.", "The shares of the highest filled and the lowest empty state are means over any states that are degenerate with them. Those within 0.3 eV can differ, since a flatter band nearby can outweigh that state.", "The rest of the states lies in shells that aren't named, such as most elements' outer s, or in no orbital, as between the atoms. Most metals' empty p shells aren't projected on, so their neighbours' counts and shares take in part of that weight.", "These states are calculated without spin–orbit coupling, which would split W 5d.", "The remaining notes are on the crystal's structure and ground state.", "In our tests on oxides, the gap in r²SCAN with a U missed measured ones by 0.5 eV on average, and was about as often too wide as too narrow.", "r²SCAN+U can choose the wrong magnetic order, or give one to a crystal that really has none."], "caution": "The crystal's structure or ground state is in some doubt; see the notes after the results.", "values": {"filled_shells": {"Fe 3d": {"electrons_per_atom": 6.1, "centre_eV": -3.26, "lower_mark_eV": -6.2, "upper_mark_eV": -0.3}, "W 5d": {"electrons_per_atom": 3.0, "centre_eV": -5.82, "lower_mark_eV": -7.1, "upper_mark_eV": -3.6}, "O 2p": {"electrons_per_atom": 4.9, "centre_eV": -4.21, "lower_mark_eV": -6.7, "upper_mark_eV": -2.3}}, "shares_within_0.3_eV_of_the_valence_band_top_percent": {"Fe 3d": 90, "O 2p": 7, "W 5d": 3, "the rest": 1}, "shares_within_0.3_eV_of_the_conduction_band_bottom_percent": {"W 5d": 65, "O 2p": 22, "Fe 3d": 8, "the rest": 6}, "shares_of_the_highest_filled_state_percent": {"Fe 3d": 89, "O 2p": 8, "W 5d": 2, "the rest": 1}, "shares_of_the_lowest_empty_state_percent": {"W 5d": 63, "O 2p": 18, "Fe 3d": 14, "the rest": 5}}, "structure": {"cell": {"a": 4.928, "b": 5.664, "c": 5.922, "alpha": 69.49, "beta": 88.11, "gamma": 64.43}, "sites": [["Li", "2i", 0.4558, 0.0716, 0.2551], ["Fe", "1a", 0, 0, 0], ["W", "2i", 0.2298, 0.5344, 0.6641], ["O", "2i", 0.1761, 0.2793, 0.4556], ["O", "2i", 0.2262, 0.2413, 0.9213], ["O", "2i", 0.2666, 0.7477, 0.8058], ["O", "2i", 0.3343, 0.7217, 0.3376]], "relaxed_in": "r²SCAN+U (U = 2.5 eV on Fe and 3 eV on W)", "starting_structure": "a calculated one from the Materials Project"}, "ground_state": {"method": "r²SCAN+U", "program": "our DFT code", "energy_above_hull_meV_per_atom": 0, "magnetic_order": "antiferromagnetic"}, "notes_on_the_results": {"notes": ["The remaining notes are on the crystal's structure and ground state.", "The electrons with a U may settle in several states, and this is the lowest that a search found in this cell."]}, "run_times": {"this_property": ["Our DFT code, r²SCAN+U single point with density of states (26 atoms, 75 k-points, 770-point k-mesh for the density of states, spin-polarised): 19 min on 16 vCPUs (Intel Xeon)."]}}